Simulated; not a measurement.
{"formula": "MnPd3Ag2", "space_group": "Cmmm", "property": "electric field gradients and quadrupole couplings", "method": {"name": "r²SCAN", "program": "our DFT code", "known_error": "In our tests on 74 crystals, none a known magnet or with a U, 83 quadrupole couplings lay typically 10% from the measured ones, but small ones can be far off, and in four salts with nearly degenerate d orbitals Fe's Mössbauer splittings were mostly 1.6 to 3 times too large."}, "notes": ["The gradients are for atoms at rest. Vzz is the tensor's principal value of largest size. A coupling is the size of eQVzz/h, for the isotope's tabulated quadrupole moment Q (Stone, IAEA, INDC(NDS)-0833, 2021). A site's number counts its element's sites in the structure's order.", "The gradients are those of the magnetic state, whose order, uneven filling of the orbitals or slight distortion can give a site a gradient or an asymmetry that the structure's symmetry forbids. Where it makes a site's atoms differ, the largest is given. An NQR line leaves out the hyperfine field of that order, which would split it.", "The remaining notes are on the crystal's structure and ground state.", "r²SCAN can give a metal moments that are too large, or that the real one lacks, and can choose the wrong order."], "caution": "Some of these results are doubtful; see the notes after them.", "structure": {"cell": {"a": 4.113, "b": 12.364, "c": 7.387}, "sites": [["Mn", "4i", 0, 0.1645, 0], ["Pd", "4k", 0, 0, 0.2431], ["Pd", "8n", 0, 0.3302, 0.2348], ["Ag", "2b", 0.5, 0, 0], ["Ag", "2c", 0.5, 0, 0.5], ["Ag", "4j", 0, 0.1674, 0.5]], "relaxed_in": "r²SCAN", "starting_structure": "a calculated one from the Alexandria database"}, "values": {"sites": {"Mn": {"Vzz_1e21_V_per_m2": -0.92, "asymmetry": 0.21, "Vzz_axis": "along c", "isotope": "55Mn", "quadrupole_coupling_size_MHz": 7.33, "highest_NQR_line_MHz": 2.18}, "Pd1": {"Vzz_1e21_V_per_m2": -3.43, "asymmetry": 0.47, "isotope": "105Pd", "quadrupole_coupling_size_MHz": 54.8, "highest_NQR_line_MHz": 15.8}, "Pd2": {"Vzz_1e21_V_per_m2": 4.12, "asymmetry": 0.57, "isotope": "105Pd", "quadrupole_coupling_size_MHz": 65.8, "highest_NQR_line_MHz": 18.7}, "Ag1": {"Vzz_1e21_V_per_m2": -2.06, "asymmetry": 0.2}, "Ag2": {"Vzz_1e21_V_per_m2": 2.19, "asymmetry": 0.46}, "Ag3": {"Vzz_1e21_V_per_m2": -1.56, "asymmetry": 0.76}}}, "ground_state": {"method": "r²SCAN", "program": "our DFT code", "energy_above_hull_meV_per_atom": 22, "magnetic_order": "antiferromagnetic"}, "notes_on_the_results": {"notes": ["By Löwdin's projections, Mn's d orbitals hold 5.41 electrons, and dxy + dx²−y² − (dxz + dyz)/2 − dz² is −0.01, with z along the axis of Vzz. These counts move charge from anions to cations, so they compare only between sites with like neighbours, and to about 0.03 electron. A positive imbalance makes Vzz more positive, but uneven p orbitals, which aren't counted, often outweigh it.", "The gradient at Pd1 and Pd2 is what is left of large parts that cancel. In our repeats of gradients over 0.3 × 10²¹ V/m² that passed our other checks, our DFT code's and VASP's sizes differed by over a quarter at 3 of 36 sites of Pd and 12 of 55 of Pt.", "At Pd1, Pd2, Ag1, Ag2 and Ag3, a coarser mesh of k-points may change the gradient by up to a quarter, or by 0.04 × 10²¹ V/m² where it is small."]}, "run_times": {"this_property": ["Our DFT code, r²SCAN single point with electric field gradients, 2 runs (24 atoms, spin-polarised): 72 s (288 k-points) and 74 s (576 k-points) on 16 vCPUs.", "Our DFT code, r²SCAN single point (24 atoms, 240 k-points, spin-polarised): 47 s on 16 vCPUs (AMD EPYC).", "Together these used 51 vCPU-minutes."]}}